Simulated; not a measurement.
{"formula": "Ba4SbPO", "space_group": "I4mm", "property": "large polarons", "method": {"name": "r²SCAN+rVV10, by Fröhlich's model and Feynman's solution of it, from the band masses, the Born charges and the vibrations at Γ, with the response to a field in r²SCAN", "program": "dft", "known_error": "In our tests on six simple semiconductors and halides, the electrons' coupling lay within 20% of the value that follows from measurements in five (listed by Devreese, arXiv:cond-mat/0004497) and was half of it in CuCl (whose measured phonon we took from memory), and holes, edges of d or f bands and compounds of Pb, Bi or Po weren't tested."}, "notes": ["Spin–orbit coupling is left out. Where an edge is made of the levels of Sb, other than s levels, it can change that carrier's mass severalfold, and the other values change with the mass.", "Masses are in electron masses, at the polar phonons' energy from each band edge, and α is the Fröhlich coupling. The model leaves out short-range forces, which can trap a carrier whatever its α.", "Here k is in the reciprocal vectors of the cell that is given.", "The remaining notes are on the crystal's structure and ground state.", "Without spin–orbit coupling, a narrow gap in r²SCAN+rVV10 of a compound of Sb, Te, Hg or Tl can be too wide as well as too narrow.", "With spin–orbit coupling a gap in r²SCAN+rVV10 is usually too narrow, so it needn't be nearer the real one than the gap without."], "caution": "Some of these results are doubtful; see the notes after them.", "structure": {"cell": {"a": 5.131, "c": 18.069}, "sites": [["Ba", "2a", 0, 0, 0], ["Ba", "2a", 0, 0, 0.3591], ["Ba", "4b", 0, 0.5, 0.1623], ["Sb", "2a", 0, 0, 0.8057], ["P", "2a", 0, 0, 0.536], ["O", "2a", 0, 0, 0.1414]], "relaxed_in": "r²SCAN+rVV10", "starting_structure": "a calculated one from the Alexandria database"}, "values": {"electron_frohlich_coupling": 1.36, "electron_polaron_binding_meV": 31, "electron_polaron_mass_m_e": 0.35, "hole_frohlich_coupling": 1.67, "hole_polaron_binding_meV": 38, "hole_polaron_mass_m_e": 0.57, "mean_longitudinal_polar_phonon_meV": 22}, "ground_state": {"method": "r²SCAN+rVV10", "program": "dft", "energy_above_hull_meV_per_atom": 2, "magnetic_order": "none"}, "notes_on_the_results": {"notes": ["ε∞ is 7.56 and ε₀ is 32.2, and 1/ε∞ − 1/ε₀, as a mean over directions, is 0.0993. The longitudinal polar modes that screen most lie between 10 and 38 meV. One mean stands for them only roughly.", "Electrons, at the zone-boundary point k = (0, 0, 1): the conductivity mass is 0.26, and α uses ⟨√m⟩² = 0.29. Summed over the polar modes, α is 1.36, and with a mean phonon of 22 meV the length √(ħ/2mω) is 24.4 Å. The polaron is bound by 30.6 meV, and its mass is 0.35. With the band's anisotropy, the coupling is taken to add to the polaron's mass as α = 1.58 would in a round band. By direction and band, the masses run from about 0.19 to 0.86 or more, so one mass stands for them only roughly.", "Holes, at the zone-boundary point k = (0, 0, 1): the conductivity mass is 0.38, and α uses ⟨√m⟩² = 0.44, over 2 bands. Summed over the polar modes, α is 1.67, and with a mean phonon of 22 meV the length √(ħ/2mω) is 19.8 Å. The polaron is bound by 37.8 meV, and its mass is 0.57. With the band's anisotropy, the coupling is taken to add to the polaron's mass as α = 2.03 would in a round band. The bands' mixing, which is left out, would make the polaron heavier. By direction and band, the masses run from about 0.15 to 1.4 or more, so one mass stands for them only roughly.", "With so narrow a calculated gap, ε∞ and a light band's mass can be far off, and the polarons' values with them."]}, "run_times": {"this_property": ["r²SCAN+rVV10 finite-difference Γ-point phonons with their ground state, 2 runs (7 atoms): 33 s (100 k-points) and 92 s (392 k-points) on 16 vCPUs (AMD EPYC).", "r²SCAN DFPT permittivity and Born charges with their ground state (7 atoms, 100 k-points, 600-point k-mesh for the density and further k-points of its own for the field's response): 70 s on 16 vCPUs (AMD EPYC).", "r²SCAN+rVV10 single point with band energies (7 atoms, 100 k-points, bands at 49 k-points): 18 s on 4 vCPUs (AMD EPYC).", "Together these used 53 vCPU-minutes."]}}